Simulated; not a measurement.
{"formula": "TaNb", "space_group": "Cmmm", "property": "relaxed structure and formation energy", "method": {"name": "r²SCAN", "program": "dft", "known_error": "On alloys and other crystals with few anions or none in our tests, it missed measured formation enthalpies by 0.05 eV per atom and volumes by 1.5% on average. Its competing phases and elements may have used one too. Put on one zero, their energies agreed within 0.13 meV per atom in nine of ten, but about one magnetic run in fifty ended in another state."}, "notes": ["A learned potential took the relaxation's first steps, and DFT finished it. No distortion of lower symmetry was looked for, except any that an order of spins or orbitals brings, so the crystal may be unstable against one.", "The values with spin–orbit coupling rest on a further run, with no atom moved. All the others leave it out.", "The hull is built from a list of measured and predicted phases of these elements, in the same method. Most of those were relaxed by a learned potential and then loosely by DFT, which in a few left the potential's cell as it was.", "In our tests the cohesive energies of 22 transition metals missed by 0.4 eV per atom on average, and a compound carries its elements' errors in proportion.", "The states at the Fermi level are averaged over about 0.1 eV.", "The formation energy is relative to bcc Ta and bcc Nb.", "The relaxed crystal is itself among the listed phases, one from the Materials Project."], "structure": {"cell": {"a": 3.302, "b": 4.68, "c": 4.67}, "sites": [["Ta", "2a", 0, 0, 0], ["Nb", "2c", 0.5, 0, 0.5]], "relaxed_in": "r²SCAN", "before_relaxation": {"source": "a calculated one from the Materials Project", "space_group": "Cmmm", "cell": {"a": 3.317, "b": 4.697, "c": 4.677}, "sites": [["Ta", "2a", 0, 0, 0], ["Nb", "2c", 0.5, 0, 0.5]]}}, "values": {"formation_energy_eV_per_atom": 0.003, "energy_above_hull_meV_per_atom": 9, "cohesive_energy_eV_per_atom": 7.19, "band_gap_eV": 0.0, "states_at_fermi_level_per_eV_per_atom": 1.34, "unenhanced_sommerfeld_coefficient_mJ_per_K2_per_mol_of_atoms": 3.16, "density_g_per_cm3": 12.6, "volume_Å3_per_atom": 18.04, "magnetic_order": "none", "formation_energy_with_spin_orbit_eV_per_atom": 0.001, "band_gap_with_spin_orbit_eV": 0.0, "states_at_fermi_level_with_spin_orbit_per_eV_per_atom": 1.37, "dimensions_of_bonding": 3, "is_polar": false, "nearest_neighbours_Å": {"Ta–Nb": 2.86}, "neighbours": {"Ta": "8 Nb (4 at 2.86 and 4 at 3.31 Å) and 6 Ta (4 at 2.86 and 2 at 3.30 Å)", "Nb": "8 Ta (4 at 2.86 and 4 at 3.31 Å) and 6 Nb (4 at 2.86 and 2 at 3.30 Å)"}, "lowest_mixture_of_other_formulas": [{"formula": "Ta2Nb3", "space_group": "C2/m", "share_of_atoms": 0.833, "formation_energy_eV_per_atom": -0.005, "structure_is_by_analogy": true}, {"formula": "Ta", "space_group": "P-42_1m", "share_of_atoms": 0.167, "formation_energy_eV_per_atom": -0.01, "lies_below_the_elements_reference": true, "structure_is_from": "the Materials Project"}], "energy_above_that_mixture_meV_per_atom": 9}, "measured": ["Measured on Nb0.5Ta0.5 (alloy, Im-3m): Sommerfeld coefficient 6.3 mJ/(K²·mol of atoms).", "Measured on Nb0.5Ta0.5 (alloy, Im-3m): Sommerfeld coefficient 6.53 mJ/(K²·mol of atoms)."], "notes_on_the_results": {"notes": ["Another structure of this formula, one from OQMD in space group Pm-3m, lies 2 meV per atom above the crystal, which counts as a tie, and has nearly the same volume.", "No lower state came from starting with parallel or opposed spins."]}, "run_times": {"relaxation_and_ground_state": ["r²SCAN single point, 18 runs: from 4 s (2 atoms, 1,620 k-points, light settings) to 19 s (4 atoms, 896 k-points, spin-polarised, light settings) on 4 vCPUs, summing to 2.7 min.", "r²SCAN relaxation, 2 runs (2 atoms): 13 s (5,600 k-points, 5 steps) and 22 s (2,592 k-points, 6 steps) on 4 vCPUs (AMD EPYC).", "r²SCAN single point with band energies (2 atoms, 1,152 k-points, bands at 900 k-points): 17 s on 4 vCPUs (Intel Xeon Platinum 8259CL).", "r²SCAN single point with density of states (2 atoms, 4,000 k-points): 9 s on 4 vCPUs (AMD EPYC 9R45).", "r²SCAN+SOC single point with density of states (2 atoms, 4,000 k-points): 1.9 min on 4 vCPUs (AMD EPYC 7R43).", "Together these used 23 vCPU-minutes."]}}